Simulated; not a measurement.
{"formula": "BiSb3Te6", "space_group": "P2_1/m", "property": "refractive index and optical absorption", "method": {"name": "r²SCAN with spin–orbit coupling, by independent particles, with the shift that would give HSE06's gap without the coupling, and without excitons, local fields or phonons", "program": "dft", "known_error": "In our tests it missed 15 measured gaps of compounds of Tl, Pb or Bi by 0.4 eV on average, mostly too low, and eight refractive indices were 4% too high."}, "notes": ["Each transition is smeared by 0.1 eV, which limits how well an onset is placed.", "The remaining notes are on the crystal's structure and ground state.", "Without spin–orbit coupling, the gap in r²SCAN+rVV10 of a compound of Pb, Bi or Po can be far wider than the real one, as it is in PbTe and Bi₂Te₃.", "With spin–orbit coupling a gap in r²SCAN+rVV10 is usually too narrow, so it needn't be nearer the real one than the gap without."], "values": {"refractive_index_at_long_wavelengths": 5.24, "electronic_permittivity": 27.5, "refractive_index_at_589_nm": 4.74, "refractive_index_at_589_nm_by_polarisation": {"along b": 4.57, "at 27° from a": 4.84, "at 11° from c": 4.91}, "birefringence_at_long_wavelengths": 1.203, "birefringence_at_589_nm": 0.34, "abbe_number": null, "onset_of_direct_absorption_at_1_per_μm_eV": 0.44, "onset_above_band_gap_eV": 0.21, "onset_of_direct_absorption_at_10_per_μm_eV": 0.86, "direct_absorption_at_589_nm_per_μm": 63, "efficiency_of_an_ideal_solar_cell_0.5_μm_thick_by_direct_absorption_percent": 2.3}, "structure": {"cell": {"a": 12.607, "b": 4.279, "c": 13.454, "beta": 106.85}, "sites": [["Bi", "2e", 0.1698, 0.25, 0.4765], ["Sb", "2e", 0.3565, 0.25, 0.9419], ["Sb", "2e", 0.5819, 0.25, 0.6393], ["Sb", "2e", 0.9349, 0.25, 0.1613], ["Te", "2e", 0.1313, 0.25, 0.9904], ["Te", "2e", 0.2493, 0.25, 0.2864], ["Te", "2e", 0.5726, 0.25, 0.8914], ["Te", "2e", 0.6163, 0.25, 0.4386], ["Te", "2e", 0.7408, 0.25, 0.226], ["Te", "2e", 0.9927, 0.25, 0.6297]], "relaxed_in": "r²SCAN+rVV10", "starting_structure": "a calculated one from the Alexandria database"}, "ground_state": {"method": "r²SCAN+rVV10", "program": "dft", "energy_above_hull_meV_per_atom": 38, "magnetic_order": "none"}, "notes_on_the_results": {"notes": ["Every transition is moved up by 0.17 eV, which without the coupling would make the least direct gap 0.86 eV, as in HSE06. The coupling narrows r²SCAN's least direct gap by 0.50 eV, to 0.19 eV, which the shift makes 0.36 eV. It narrows r²SCAN's band gap by 0.38 eV, and the same change turns the 0.61 eV in HSE06 into 0.23 eV.", "Some polarisation reaches 1 per μm at 0.36 eV, and at 0.61 eV all of them do, a spread of 0.25 eV. The first polarisation lies along b and the last at 5° from c, 90° apart.", "Up to 7 eV, the mean ε₂, smoothed, has a peak of 28 at 2.3 eV.", "Light of 589 nm lies above the direct gap, so the index there is the real part of a complex one, which we haven't tested and which can change fast with the wavelength. The mean index doesn't rise from 656 nm to 486, where it is 5.07 and 3.90, so it has no Abbe number.", "Sunlight (AM1.5G) offers 69.0 mA/cm² above the band gap of 0.23 eV, of which a film 500 nm thick on a mirror, with no reflection at its front, absorbs 66.0 by direct transitions. With only the radiative loss of a perfect absorber with that gap, a film's efficiency would be 2.3%.", "Without the coupling, by the same functional and shift, absorption would reach 1 per μm at 0.90 eV, which is 0.29 eV above its band gap of 0.61 eV; at 589 nm the absorption would be 63 per μm and the index 5.26; a film's efficiency would be 16.2%.", "The remaining notes are on the crystal's structure and ground state.", "The crystal lies 38 meV per atom above another structure of this formula, one from the Materials Project in space group Cm."]}, "run_times": {"this_property": ["r²SCAN single point (20 atoms, 18 k-points): 16 s on 4 vCPUs (AMD EPYC).", "r²SCAN single point (20 atoms, 56 k-points): 16 s on 16 vCPUs (AMD EPYC).", "r²SCAN single point with band energies, 5 runs (20 atoms, 36 k-points): from 13 s (bands at 11 k-points) to 41 s (bands at 80 k-points) on 16 vCPUs (AMD EPYC), summing to 1.9 min.", "HSE06 single point with band energies (20 atoms, 18 k-points, bands at 8 k-points): 72 s on 32 vCPUs (AMD EPYC).", "r²SCAN+SOC single point with band energies (20 atoms, 24 k-points, with a search for the band edges over many further k-points): 40 s on 16 vCPUs (AMD EPYC).", "r²SCAN+SOC ground state and band symmetries (20 atoms, 24 k-points): 8.2 min on 16 vCPUs (AMD EPYC).", "r²SCAN+SOC single point with independent-particle optics (20 atoms, 30 k-points, 240-point k-mesh for the optics, 236 empty bands): 1.7 h on 32 vCPUs (AMD EPYC).", "r²SCAN single point with independent-particle optics, 2 runs (20 atoms, 118 empty bands): 3.5 min (30 k-points, 240-point k-mesh for the optics) and 36 min (48 k-points) on 16 vCPUs (AMD EPYC).", "Together these used 70 vCPU-hours."]}}